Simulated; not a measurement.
{"formula": "Ca2ScPuN4", "space_group": "P2/m", "property": "band gap", "method": {"name": "HSE06, without phonons or spin–orbit coupling", "program": "dft", "known_error": "We have no test on such magnets, and in our tests on four magnetic dioxides of actinides HSE06 missed the measured gap by 0.3 eV on average."}, "notes": ["Whether the gap is direct is judged in the zone of the magnetic cell, which is twice as large as the crystal's primitive cell and folds its bands.", "Spin–orbit coupling, which is left out, splits a partly filled f shell, and may change this gap markedly.", "The remaining notes are on the crystal's structure and ground state.", "A partly filled 5f shell has several states in r²SCAN, and a calculation can end in one that is up to 0.1 eV per atom above the lowest, with another gap and another ranking of the magnetic orders.", "r²SCAN puts the filled 5f levels of plutonium too high and the empty ones too low, so the real gap may be much wider than r²SCAN's.", "r²SCAN can choose the wrong magnetic order, or give one to a crystal that really has none."], "caution": "The crystal's structure or ground state is in some doubt; see the notes after the results.", "values": {"band_gap_eV": 1.68, "gap_type": "indirect", "least_direct_gap_eV": 1.82, "band_gap_with_spin_orbit_eV": null}, "structure": {"cell": {"a": 5.725, "b": 3.439, "c": 5.874, "beta": 107.08}, "sites": [["Ca", "1a", 0, 0, 0], ["Ca", "1e", 0.5, 0.5, 0], ["Sc", "1f", 0, 0.5, 0.5], ["Pu", "1g", 0.5, 0, 0.5], ["N", "2m", 0.2545, 0, 0.7088], ["N", "2n", 0.2512, 0.5, 0.2772]], "relaxed_in": "r²SCAN", "starting_structure": "a calculated one from the Alexandria database"}, "ground_state": {"method": "r²SCAN", "program": "dft", "energy_above_hull_meV_per_atom": 12, "band_gap_eV": 0.69, "band_gap_with_spin_orbit_eV": 0.67, "magnetic_order": "antiferromagnetic", "kind_of_order_is_decided_in_this_method": false}, "notes_on_the_results": {"notes": ["HSE06 with spin–orbit coupling isn't set up here for magnets. The change that the coupling makes in r²SCAN would leave a gap of 1.65 eV, but what it does to this partly filled shell there needn't hold in HSE06.", "The remaining notes are on the crystal's structure and ground state.", "The ground state's moments on plutonium are the spins alone, without the orbital moments that spin–orbit coupling brings. The real moments on plutonium, and their order, may be quite different, or they may vanish."]}, "run_times": {"this_property": ["HSE06 single point with band energies, 2 runs (16 atoms, 36 k-points, bands at 5 k-points, spin-polarised): 4.7 to 12 min each on 16 vCPUs (Intel Xeon).", "PBEsol+U single point, 2 runs (16 atoms, 16 k-points, spin-polarised): 13 to 17 s each on 4 vCPUs (Intel Xeon).", "PBEsol+U search for the lowest filling of the orbitals (16 atoms, 16 k-points, spin-polarised, light settings): 2.6 min on 4 vCPUs (Intel Xeon).", "Together these used 4.5 vCPU-hours."]}}